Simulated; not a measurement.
{"formula": "RbTl2MnBr6", "space_group": "P1", "property": "relaxed structure and formation energy", "method": {"name": "r²SCAN+U+rVV10 (U = 1.7 eV on Mn)", "program": "our DFT code", "known_error": "On oxides and halides with a U in our tests, it missed measured formation enthalpies by 0.03 eV per atom and volumes by 2% on average. Its competing phases and elements may have used any of our builds. Put on one zero, their energies agreed within 0.13 meV per atom in nine of ten, but about one magnetic run in fifty ended in another state."}, "notes": ["A learned potential took the relaxation's first steps, and DFT finished it. No distortion of lower symmetry was looked for, except any that an order of spins or orbitals brings, so the crystal may be unstable against one.", "The values with spin–orbit coupling rest on a further run, with no atom moved and the spins started along c. All the others leave it out. In our tests on six compounds, our DFT code and VASP differed by 0.01 eV per atom on average in the coupling's effect on the formation energy.", "The hull is built from a list of measured and predicted phases of these elements, in the same method. Most of those were relaxed by a learned potential and then loosely by DFT, which in a few left the potential's cell as it was.", "The energies of the metals with a U, and of O₂, F₂ and Cl₂, each have a shift that is fitted to measured formation enthalpies.", "A label such as Rb1 counts that element's sites, in the structure's order.", "The formation energy is relative to bcc Rb, hcp Tl, Mn's fitted energy and solid Br₂.", "Our list of phases has no other structure of this formula, so none was compared.", "In our tests on five chlorides and bromides, the gap in r²SCAN with a U was up to 1.5 eV too narrow.", "r²SCAN+U+rVV10 can choose the wrong magnetic order, or give one to a crystal that really has none."], "caution": "Some of these results are doubtful; see the notes after them.", "values": {"formation_energy_eV_per_atom": -1.114, "energy_above_hull_meV_per_atom": 95, "band_gap_eV": 0.2, "gap_is_direct": false, "least_direct_gap_eV": 0.3, "density_g_per_cm3": 5.19, "volume_Å3_per_atom": 32.94, "magnetic_order": "ferromagnetic", "kind_of_order_is_decided_in_this_method": false, "net_moment_μB_per_formula_unit": 4.0, "formation_energy_with_spin_orbit_eV_per_atom": -1.079, "band_gap_with_spin_orbit_eV": 0.18, "dimensions_of_bonding": 3, "is_polar": true, "nearest_neighbours_Å": {"Mn–Br": 2.46, "Tl–Br": 3.16, "Rb–Br": 3.21}, "neighbours": {"Rb1": "6 Br at 3.21 to 3.51 Å and 1 Tl at 3.72 Å", "Rb2": "8 Br at 3.32 to 4.25 Å and 1 Tl at 4.16 Å [distorted RbBr₈ hexagonal bipyramid; 2 more Br at 5.01 to 5.13 Å]", "Tl1 and Tl2": "6 Br at 3.17 to 3.40 Å [more Br from 3.86 Å]", "Tl3": "7 Br at 3.16 to 3.56 Å [1 more Br at 4.15 Å]", "Tl4": "7 Br at 3.17 to 3.62 Å and 1 Rb at 3.72 Å [1 more Br at 4.30 Å]", "Mn1": "6 Br (4 at 2.46 to 2.50 and 2 at 2.82 Å) [MnBr₆ octahedron, uneven bonds, angles 86 to 93°]", "Mn2": "6 Br at 2.49 to 2.83 Å [MnBr₆ octahedron, uneven bonds, angles 86 to 93°]", "Br1, Br4, Br6 and Br9": "1 Mn at 2.46 to 2.50 Å, 1 Rb at 3.28 to 3.66 Å and 2 Tl at 3.20 to 3.44 Å", "Br2 and Br11": "1 Mn at 2.82 Å, 2 Tl at 3.16 to 3.38 Å and 1 Rb at 3.36 to 3.40 Å", "Br3 and Br10": "1 Mn at 2.78 to 2.83 Å, 3 Tl at 3.23 to 3.49 Å and 1 Rb at 3.33 to 3.51 Å", "Br5": "1 Mn at 2.50 Å, 2 Tl at 3.17 and 3.20 Å and 1 Rb at 4.25 Å", "Br7": "1 Mn at 2.50 Å, 2 Tl at 3.38 and 3.62 Å and 2 Rb at 3.48 and 3.98 Å", "Br8": "1 Mn at 2.53 Å, 2 Tl at 3.23 and 3.34 Å and 2 Rb at 3.48 and 3.69 Å", "Br12": "1 Mn at 2.46 Å, 1 Rb at 3.21 Å and 2 Tl at 3.31 and 3.56 Å"}, "lowest_mixture_of_other_formulas": [{"formula": "TlMnBr3", "space_group": "Pnma", "share_of_atoms": 0.5, "formation_energy_eV_per_atom": -1.159, "structure_is_by_analogy": true}, {"formula": "Rb3TlBr6", "space_group": "Pnma", "share_of_atoms": 0.333, "formation_energy_eV_per_atom": -1.476, "structure_is_by_analogy": true}, {"formula": "Tl2Br3", "space_group": "C2/c", "share_of_atoms": 0.167, "formation_energy_eV_per_atom": -0.826, "structure_is_from": "the Materials Project"}], "energy_above_that_mixture_meV_per_atom": 95}, "structure": {"cell": {"a": 10.946, "b": 8.771, "c": 10.415, "alpha": 91.73, "beta": 92.44, "gamma": 138.53}, "sites": [["Rb", "1a", 0, 0, 0], ["Rb", "1a", 0.6037, 0.0427, 0.4826], ["Tl", "1a", 0.0893, 0.4708, 0.7594], ["Tl", "1a", 0.1101, 0.6165, 0.2455], ["Tl", "1a", 0.5117, 0.528, 0.2608], ["Tl", "1a", 0.6558, 0.515, 0.7447], ["Mn", "1a", 0.0947, 0.0348, 0.5096], ["Mn", "1a", 0.5981, 0.0458, 0.0051], ["Br", "1a", 0.2071, 0.207, 0.7347], ["Br", "1a", 0.2471, 0.4551, 0.4393], ["Br", "1a", 0.2968, 0.5695, 0.0412], ["Br", "1a", 0.3972, 0.1885, 0.4854], ["Br", "1a", 0.4083, 0.0123, 0.836], ["Br", "1a", 0.5049, 0.1393, 0.1756], ["Br", "1a", 0.684, 0.9436, 0.8325], ["Br", "1a", 0.7771, 0.0623, 0.1797], ["Br", "1a", 0.7915, 0.8774, 0.5302], ["Br", "1a", 0.8986, 0.5139, 0.9723], ["Br", "1a", 0.94, 0.6117, 0.5773], ["Br", "1a", 0.9854, 0.8603, 0.2852]], "relaxed_in": "r²SCAN+U+rVV10 (U = 1.7 eV on Mn)", "before_relaxation": {"source": "a calculated one from the Alexandria database", "space_group": "P1", "cell": {"a": 7.577, "b": 7.902, "c": 8.181, "alpha": 115.07, "beta": 92.28, "gamma": 117.53}, "sites": [["Rb", "1a", 0, 0, 0], ["Tl", "1a", 0.2273, 0.5108, 0.703], ["Tl", "1a", 0.7178, 0.5095, 0.3035], ["Mn", "1a", 0.506, 0.9939, 0.4946], ["Br", "1a", 0.2027, 0.9939, 0.3853], ["Br", "1a", 0.2805, 0.5334, 0.3331], ["Br", "1a", 0.4248, 0.0427, 0.7969], ["Br", "1a", 0.59, 0.9554, 0.1957], ["Br", "1a", 0.7729, 0.471, 0.6629], ["Br", "1a", 0.8188, 0.0074, 0.6117]]}}, "notes_on_the_results": {"notes": ["The crystal's relaxation began in space group P1 with 10 atoms in the primitive cell, and didn't keep that symmetry.", "Through their 6 Br, Tl1 and Tl2 each share edges with 2 Tl and 2 Mn, and corners with 4 Tl (Tl–Br–Tl 109 to 159°) and 2 Mn. Through their 7 Br, Tl3 and Tl4 each share edges with 2 Tl and 3 Mn, and corners with 4 Tl and 1 Mn. Through its 6 Br, Mn1 shares edges with 4 Tl, and corners with 4 Tl. Through its 6 Br, Mn2 shares edges with 6 Tl, and corners with 2 Tl. That count leaves out Rb.", "The magnetic order is undecided, since an order that lay near or below parallel spins in rougher runs has no final run on this structure.", "Occupations of the d shells' natural orbitals, out of 1 for each spin, with U = 1.7 eV on Mn: Mn1, majority 1.00 × 3, 0.99, 0.72 and minority 0.23, 0.13, 0.06, 0.05, 0.04; Mn2, majority 1.00 × 3, 0.99, 0.74 and minority 0.22, 0.13, 0.05, 0.04 × 2.", "The electrons with a U may settle in several states, and this is the lowest that a search found in this cell.", "The band gap is indirect, from the zone-boundary point k = (0, 0, 0.5) to the zone-boundary point k = (0, 0.5, 0). Both edges of the gap belong to the majority spin. The least direct gap within one spin lies at a point near k = (0.06, −0.02, 0.43). Here k is in the reciprocal axes of the conventional cell.", "Spin–orbit coupling changes the gap by at most a third, and on average narrows the direct gaps by under a third of the least one, so the bands are taken not to be inverted by it."]}, "run_times": {"relaxation_and_ground_state": ["The learned potential PET-OMat, first guess at the structure, which DFT may not use (10 atoms): 8 s on 4 vCPUs (Intel Xeon).", "Our DFT code, r²SCAN+U+rVV10 single point, 33 runs (spin-polarised): from 9 s (20 atoms, 30 k-points, light settings) to 83 s (20 atoms, 60 k-points) on 16 vCPUs, summing to 12 min.", "Our DFT code, r²SCAN+U+rVV10 search for the lowest filling of the orbitals (10 atoms, 8 k-points, spin-polarised, light settings): 41 s on 4 vCPUs (Intel Xeon).", "Our DFT code, r²SCAN+U+rVV10 search for the lowest filling of the orbitals (40 atoms, 4 k-points, spin-polarised, light settings): 49 s on 16 vCPUs (Intel Xeon).", "Our DFT code, r²SCAN+U+rVV10 relaxation, 17 runs (spin-polarised): from 24 s (10 atoms, 60 k-points, 2 steps) to 4.1 min (40 atoms, 48 k-points, 2 steps) on 16 vCPUs, summing to 31 min.", "Our DFT code, r²SCAN+U+rVV10 relaxation, unconverged (40 atoms, 18 k-points, spin-polarised, 30 steps): 5.1 min on 16 vCPUs (AMD EPYC).", "Our DFT code, r²SCAN+U+rVV10 single point with band energies, 4 runs (20 atoms, spin-polarised): from 37 s (60 k-points, bands at 30 k-points) to 3.3 min (60 k-points, bands at 131 k-points) on 16 vCPUs, summing to 5.4 min.", "Our DFT code, r²SCAN+U+rVV10+SOC single point with band energies, 2 runs (20 atoms, 24 k-points): 2.1 min (bands at 18 k-points) and 2.1 min (with a search for the band edges over many further k-points) on 16 vCPUs (Intel Xeon).", "Together these used 16 vCPU-hours."]}}